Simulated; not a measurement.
{"formula": "Ba2CuTeO6", "space_group": "P-1", "property": "the gap in a hybrid made for molecules, with unscreened exchange at long range", "method": {"name": "a long-range corrected hybrid, starting from the crystal as relaxed in r²SCAN", "program": "dft", "settings": {"hybrid": "CAM-B3LYP"}, "run_in": "CAM-B3LYP", "as_run": ["The DFT code calculated the crystal as relaxed in r²SCAN, with no atom moved and in its magnetic order, in CAM-B3LYP, which has 19% exact exchange at short range and 65% at long range, with parameters fitted to molecules."], "in_general": "CAM-B3LYP (Yanai et al., 2004) and LC-ωPBE (Vydrov and Scuseria, 2006) lack a crystal's screening. Spin–orbit coupling and zero-point motion are left out. Allowing for those, in our tests CAM-B3LYP's gaps were 1 to 3 eV too wide in semiconductors and main-group oxides, and LC-ωPBE's 4 to 5, reaching 5 and 7 with partly filled d shells. CAM-B3LYP was within about 1 eV in alkali halides and alkaline-earth fluorides. The DFT code gives the levels and the moments. Our own scripts find the band edges, taking levels between the k-mesh's points from a like hybrid of shorter range."}, "notes": ["The DFT code calculated the crystal as relaxed in r²SCAN, with no atom moved and in its magnetic order, in CAM-B3LYP, which has 19% exact exchange at short range and 65% at long range, with parameters fitted to molecules."], "values": {"band_gap_by_CAM-B3LYP_in_eV": 6.64}, "structure": {"cell": {"a": 5.722, "b": 5.878, "c": 10.138, "alpha": 74.19, "beta": 88.72, "gamma": 61.06}, "sites": [["Ba", "2i", 0.1278, 0.7388, 0.3772], ["Ba", "2i", 0.2929, 0.4345, 0.8517], ["Cu", "2i", 0.3962, 0.1837, 0.2152], ["Te", "1a", 0, 0, 0], ["Te", "1f", 0.5, 0, 0.5], ["O", "2i", 0.1547, 0.6386, 0.1251], ["O", "2i", 0.1622, 0.0957, 0.1268], ["O", "2i", 0.1665, 0.1998, 0.3757], ["O", "2i", 0.328, 0.8826, 0.9105], ["O", "2i", 0.3709, 0.2756, 0.5931], ["O", "2i", 0.3798, 0.7963, 0.6418]], "relaxed_in": "r²SCAN", "starting_structure": "a calculated one from the Open Quantum Materials Database"}, "notes_on_the_results": {"notes": ["Band gap (CAM-B3LYP): 6.64 eV, indirect. The least direct gap is 6.72 eV. That is in the zone of the magnetic cell, which is twice as large as the crystal's primitive cell and folds its bands. r²SCAN's own gap is 1.19 eV, and its least direct gap is 1.24 eV.", "Moments in CAM-B3LYP: Cu 0.75 (0.64 before) μB, with a net moment of 0.00 μB per formula unit."]}, "run_times": {"this_calculation": ["CAM-B3LYP single point (40 atoms, 12 k-points, spin-polarised): 8.5 min on 32 vCPUs (Intel Xeon).", "The DFT code, double-range-separated hybrid single point with band energies (40 atoms, 12 k-points, bands at 6 k-points, spin-polarised): 7.3 min on 32 vCPUs (AMD EPYC).", "Together these used 8.4 vCPU-hours."]}}